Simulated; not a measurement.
{"formula": "Ca2Mg2PuN4", "space_group": "C2/m", "property": "magnetic ground state among collinear orders", "method": {"name": "r²SCAN", "program": "dft", "known_error": "On compounds of Ce, Yb and the actinides in our tests, it told rightly whether a magnet has a net moment or is an antiferromagnet in 29 of 41, and gave moments to 30 of 43 that have no magnetic order."}, "notes": ["The moments are spins alone, and a site's is that within a sphere whose radius is about 0.4 of its atom's shortest bond.", "A label such as N1 counts that element's sites, in the structure's order.", "The values with spin–orbit coupling rest on a further run, with no atom moved and the spins started along c. All the others leave it out. A small change in an actinide's spin doesn't show that the coupling matters little.", "A partly filled 5f shell has several states in r²SCAN, and a calculation can end in one that is up to 0.1 eV per atom above the lowest, with another gap and another ranking of the magnetic orders.", "The moments on plutonium are the spins alone, without the orbital moment, which opposes the spin and is usually as large or larger. The real moments on plutonium, and their order, may be quite different, or they may vanish.", "r²SCAN puts the filled 5f levels of plutonium too high and the empty ones too low, so the real gap may be much wider than r²SCAN's.", "The ground state's two gaps alone don't show whether spin–orbit coupling has inverted the bands.", "With spin–orbit coupling a gap in r²SCAN is usually too narrow, unless the bands are inverted, so it needn't be nearer the real one than the gap without."], "caution": "Some of these results are doubtful; see the notes after them.", "values": {"magnetic_order": "antiferromagnetic", "kind_of_order_is_decided_in_this_method": true, "net_moment_μB_per_formula_unit": 0.0, "site_moments_μB": {"Pu": [3.6, -3.6], "N1": [0.05, -0.05]}, "with_spin_orbit": {"sizes_of_spin_moments_μB": {"Pu": 3.4}}, "without_it_on_the_same_k_points": {"sizes_of_spin_moments_μB": {"Pu": 3.6}}, "list_of_orders": [{"order": "the ground state's order (spins opposed in all of the Pu–Pu pairs at 3.49 Å, half at 6.05 Å, none at 6.97 Å and half at 7.02 Å)", "energy_meV_per_magnetic_atom": -14.8}, {"order": "spins opposed in half of the Pu–Pu pairs at 3.49 Å, 3/4 at 6.05 Å, all at 6.97 Å and 1/4 at 7.02 Å", "energy_meV_per_magnetic_atom": -4.1}, {"order": "spins opposed in half of the Pu–Pu pairs at 3.49 Å, 3/4 at 6.05 Å, all at 6.97 Å and 3/4 at 7.02 Å", "energy_meV_per_magnetic_atom": -3.4}, {"order": "parallel spins", "energy_meV_per_magnetic_atom": 0}]}, "structure": {"cell": {"a": 11.598, "b": 3.483, "c": 8.46, "beta": 127.02}, "sites": [["Ca", "4i", 0.1811, 0, 0.79], ["Mg", "4i", 0.3587, 0, 0.6275], ["Pu", "2a", 0, 0, 0], ["N", "4i", 0.2238, 0, 0.3156], ["N", "4i", 0.4251, 0, 0.1131]], "relaxed_in": "r²SCAN", "starting_structure": "a calculated one from the Alexandria database"}, "ground_state": {"method": "r²SCAN", "program": "dft", "energy_above_hull_meV_per_atom": 29}, "notes_on_the_results": {"notes": ["By their coarse meshes of k-points, the list's energies can be several meV off.", "Spins are opposed in all of the Pu–Pu pairs at 3.48 Å. The spins form alternating (1 1 −1) layers, 3.2 Å apart.", "This is the lowest state found from seven collinear starts. The list's distances and energies, per Pu, are from rougher runs with fewer k-points, on the structure relaxed from parallel spins. With the two compared states relaxed and with the full k-points, this state lies 15.0 meV per Pu below parallel spins. The list leaves out further states, from +1.5 up. In the list, the state at 0 is a metal."]}}